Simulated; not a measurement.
{"formula": "Sr3Al4", "space_group": "Immm", "property": "Bader charges", "method": {"name": "r²SCAN, with Bader's analysis of the density", "program": "our DFT code", "known_error": "In our tests on over 100 crystals, our DFT code's and VASP's mean charges of an element differed by 0.01 e in the median, and by about 0.3 e at most, in perchlorates, where our DFT code's match a calculation with all the electrons."}, "notes": ["Sites are numbered by element in the order of the structure's list, and are given only where an element's atoms differ by 0.05 e or more.", "A Bader charge is not an oxidation state: in a salt it's usually smaller, and in an alloy it also counts how the atoms share the space.", "Our own script averages the atoms' charges, and gives any maximum of the density on a bond between two like atoms of a non-metal or metalloid to those atoms.", "Electrons between the atoms, as in an electride, count as an atom's unless the density has a maximum there."], "values": {"mean_charges_e": {"Sr": 1.32, "Al": -0.99}, "charges_of_unlike_sites_e": {"Sr1": 1.37, "Sr2": 1.29, "Al1": -0.77, "Al2": -1.2}, "mean_basin_volumes_Å3": {"Sr": 23.4, "Al": 37.4}}, "structure": {"cell": {"a": 4.531, "b": 4.856, "c": 19.995}, "sites": [["Sr", "2a", 0, 0, 0], ["Sr", "4j", 0.5, 0, 0.184], ["Al", "4i", 0, 0, 0.4345], ["Al", "4j", 0.5, 0, 0.3679]], "relaxed_in": "r²SCAN", "starting_structure": "a calculated one from the Alexandria database"}, "ground_state": {"method": "r²SCAN", "program": "our DFT code", "energy_above_hull_meV_per_atom": 48, "magnetic_order": "none"}, "run_times": {"this_property": ["Our DFT code, r²SCAN single point with Bader charges (7 atoms, 432 k-points): 18 s on 4 vCPUs (AMD EPYC)."]}}